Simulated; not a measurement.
{"formula": "ZnS", "space_group": "F-43m", "property": "sound speeds, the Debye temperature, and rough estimates of the thermal conductivity", "method": {"name": "Christoffel's equation for sound, starting from the crystal as relaxed in RPBE", "program": "dft", "run_in": "RPBE", "by_quantity": ["Debye temperature, longitudinal speed of sound, transverse speed of sound: RPBE, from the elastic constants"], "in_general": "The elastic constants, from strained cells in the ground state's own method, give the speeds and the Debye temperature. Cahill's model gives the conductivity of a glass, and Slack's formula a rough one for the crystal, with no scattering calculated and the anharmonicity guessed from Poisson's ratio. In our test on 51 measured crystals, with r²SCAN's elastic constants, Slack's was typically off by a factor of 2.6, either way. The ground state's own program gives the stresses. Our own scripts fit the elastic constants to them, and apply the published formulas."}, "structure": {"cell": {"a": 5.511}, "sites": [["Zn", "4a", 0, 0, 0], ["S", "4c", 0.25, 0.25, 0.25]], "relaxed_in": "RPBE", "starting_structure": "a measured one from the Crystallography Open Database"}, "values": {"longitudinal_sound_speed_of_a_polycrystal_in_km/s": 5.2, "shear_sound_speed_of_a_polycrystal_in_km/s": 2.88, "Debye_mean_of_the_sound_speeds_in_km/s": 3.17, "highest_sound_speed_in_any_direction_in_km/s": 5.58, "lowest_sound_speed_in_any_direction_in_km/s": 2.28, "acoustic_impedance_of_a_polycrystal_in_MRayl": 20.1, "Debye_temperature_from_the_elastic_constants_in_K": 342, "least_lattice_thermal_conductivity_at_300_K_by_Cahill's_model_in_W/(m_K)": 0.73, "lattice_thermal_conductivity_at_300_K_by_Slack's_formula_in_W/(m_K)": 13.0}, "notes_on_the_results": {"notes": ["Sound, from the elastic constants by the DFT code's RPBE: in a polycrystal 5.20 km/s lengthwise and 2.88 in shear, from a bulk modulus of 62.0 GPa, a shear modulus of 32.0 GPa and a density of 3.87 g/cm³. Its acoustic impedance is 20.1 MRayl.", "The three waves' speeds in km/s are 4.79, 3.36 and 3.36 along a. Over all directions they range from 2.28 to 5.58.", "Debye temperature: 342 K, from a mean speed of 3.17 km/s, which is over the single crystal's directions and weights the slowest waves most.", "Cahill's model gives 0.73 W/(m K) at 300 K for the conductivity that its lattice would have as a glass, which is roughly the least that it could have.", "Slack's formula gives 13 W/(m K) at 300 K, for 2 atoms in the primitive cell and a Grüneisen parameter of 1.66, which is only guessed from Poisson's ratio, 0.28. No scattering of phonons was calculated."]}, "run_times": {"this_calculation": ["RPBE relaxation in a fixed cell for the elastic constants, 2 runs (2 atoms, 432 k-points, 3 steps): 10 s each on 4 vCPUs (Intel Xeon)."]}}